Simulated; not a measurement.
{"formula": "TlBr2", "space_group": "Pnna", "property": "orbital make-up of the electronic states", "method": {"name": "r²SCAN+rVV10, with Löwdin's projections of the states", "program": "our DFT code", "known_error": "In our tests on 61 crystals, our DFT code and VASP agreed within 0.05 eV on a centre and 1 point on a share nine times in ten, but another choice of orbitals often changes a share by 10 to 60% of itself, and typically moves a centre by 0.1 eV, or by 0.3 for an early metal's d and 0.7 for a metal's p."}, "notes": ["Our DFT code projects the states on free atoms' orbitals, made orthogonal by Löwdin's method, and our own script averages over energy, so counts and shares are approximate.", "A shell's centre is the mean energy of the middle 80% of its filled states, over all its element's atoms, and its marks are the means around their 10% and 90% points. Its count includes its share of the bonds, so a formally empty shell has one too.", "Energies are from the valence-band top, and states are counted down to −17 eV. A shell may have gaps between its marks, so its centre is a mean and needn't be a level. Weight in a distant band can pull a mark far out, and the centre too.", "The shares of the highest filled and the lowest empty state are means over any states that are degenerate with them. Those within 0.3 eV can differ, since a flatter band nearby can outweigh that state.", "The rest of the states lies in shells that aren't named, such as most elements' outer s, or in no orbital, as between the atoms.", "These states are calculated without spin–orbit coupling, which would split Br 4p and Tl 6p.", "The remaining notes are on the crystal's structure and ground state.", "The gap of a halide in r²SCAN+rVV10 is typically 25 to 35% too narrow, by our tests."], "values": {"filled_shells": {"Tl 6s": {"electrons_per_atom": 1.6, "centre_eV": -4.09, "lower_mark_eV": -7.3, "upper_mark_eV": -0.3}, "Tl 6p": {"electrons_per_atom": 1.1, "centre_eV": null, "lower_mark_eV": null, "upper_mark_eV": -1.3}, "Br 4p": {"electrons_per_atom": 5.3, "centre_eV": -1.44, "lower_mark_eV": -3.5, "upper_mark_eV": -0.5}}, "shares_within_0.3_eV_of_the_valence_band_top_percent": {"Br 4p": 73, "Tl 6s": 25, "Tl 6p": 1, "the rest": 1}, "shares_within_0.3_eV_of_the_conduction_band_bottom_percent": {"Br 4p": 50, "Tl 6s": 40, "Tl 6p": 5, "the rest": 5}, "shares_of_the_highest_filled_state_percent": {"Br 4p": 65, "Tl 6s": 33, "the rest": 1}, "shares_of_the_lowest_empty_state_percent": {"Br 4p": 49, "Tl 6s": 40, "Tl 6p": 6, "the rest": 5}}, "structure": {"cell": {"a": 7.986, "b": 10.144, "c": 10.429}, "sites": [["Tl", "4c", 0.25, 0, 0.1779], ["Tl", "4d", 0.676, 0.25, 0.25], ["Br", "8e", -0.0055, 0.0503, 0.3248], ["Br", "8e", 0.1432, 0.6956, 0.4599]], "relaxed_in": "r²SCAN+rVV10", "starting_structure": "a measured one from the Crystallography Open Database"}, "ground_state": {"method": "r²SCAN+rVV10", "program": "our DFT code", "energy_above_hull_meV_per_atom": 1, "magnetic_order": "none"}, "notes_on_the_results": {"notes": ["Part of Tl 6p lies far down, among the s bands, which pull its lower mark down to −14.1 eV, and can pull its centre too, which comes out at −4.89 eV, so neither is given as a value."]}, "run_times": {"this_property": ["Our DFT code, r²SCAN+rVV10 single point with density of states (24 atoms, 36 k-points, 252-point k-mesh for the density of states): 74 s on 16 vCPUs (AMD EPYC)."]}}